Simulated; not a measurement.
{"formula": "MgCoNiGa", "space_group": "F-43m", "property": "magnetic moments under pressure", "method": {"name": "r²SCAN, from cells of slightly less and more volume with the shape and atoms relaxed, at 0 K", "program": "dft", "known_error": "In our tests of r²SCAN on three strongly magnetic metals, the net moment's fall with pressure was within 12% of the measured one in two of them, but three times too small in YFe₂, and in 29 crystals whose d ln m/d ln V was 1 or more, another meta-GGA found no magnetic order in half, and typically differed by a factor of two in the rest."}, "notes": ["The remaining notes are on the crystal's structure and ground state.", "r²SCAN puts the magnetic metals Cr, Fe and Co too low in energy beside many of their compounds, so one that has been made can seem unstable, most of all where that element is among its competing phases.", "r²SCAN can give a metal moments that are too large, or that the real one lacks, and can choose the wrong order."], "structure": {"cell": {"a": 5.863}, "sites": [["Mg", "4a", 0, 0, 0], ["Co", "4c", 0.25, 0.25, 0.25], ["Ni", "4d", 0.75, 0.75, 0.75], ["Ga", "4b", 0.5, 0.5, 0.5]], "relaxed_in": "r²SCAN", "starting_structure": "a calculated one from the Open Quantum Materials Database"}, "values": {"log_moment_slope_with_log_volume": 1.46, "hydrostatic_bulk_modulus_GPa": 126}, "ground_state": {"method": "r²SCAN", "program": "dft", "energy_above_hull_meV_per_atom": 94, "magnetic_order": "antiferromagnetic"}, "notes_on_the_results": {"notes": ["With 2% less and more volume (steps of 0.02 in ln V), and the shape and atoms relaxed, in the same magnetic order, the pressure changes by +2.65 and −2.41 GPa, which is a bulk modulus of 126 GPa.", "The integral of the spin density's size, which is 0.44 μB per atom, changes by −2.97% when squeezed and by +2.86% when stretched, so d ln m/d ln V is 1.46."]}, "run_times": {"this_property": ["r²SCAN relaxation in a fixed cell, 5 runs (8 atoms, 864 k-points, spin-polarised, 1 step): 8 to 21 s each on 16 vCPUs, summing to 78 s."]}}